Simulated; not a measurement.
{"formula": "LaYAl4", "space_group": "F-43m", "property": "optical response and colour of a metal", "method": {"name": "r²SCAN", "program": "dft", "known_error": "In our tests on 21 metals, its reflectance near 633 nm missed the measured one by 4 percentage points in the median, but by 19 to 28 in copper, TiN and AuAl₂, and in an earlier test by 38 in VN."}, "notes": ["The spectrum is that of independent particles, without local fields or spin–orbit coupling. The free electrons' damping isn't calculated, but taken as 0.1 eV. The transitions between bands are smeared by 0.1 eV, and their lifetimes, which would smooth peaks and dips, are left out.", "A reflectance is a flat surface's at normal incidence, and the colour is that of its mirror reflection in daylight. They and ε are means over polarisations. The film is free-standing and has that mean ε, and the sunlight is AM1.5G. The sphere is far smaller than the wavelength, and a value for a range is a mean over photon energy. The dip is the lowest clear local minimum from 390 to 750 nm, and its place is only rough.", "r²SCAN misplaces the f levels of La, so the transitions from or to them are unreliable.", "The lowest plasmon is taken as the first energy at which ε₁ rises through zero with an ε₂ under 2, or under 5 if that zero is sharp. The strongest peak of energy loss can lie far higher. Over 8 eV ε₁ often grazes zero, so the plasmon can be many eV wide, and another zero could have counted. Its energy hasn't been tested against measurement."], "structure": {"cell": {"a": 8.004}, "sites": [["La", "4a", 0, 0, 0], ["Y", "4c", 0.25, 0.25, 0.25], ["Al", "16e", 0.625, 0.625, 0.625]], "relaxed_in": "r²SCAN", "starting_structure": "a calculated one from the Materials Project"}, "values": {"unscreened_plasma_energy_of_free_electrons_eV": 3.5, "lowest_plasmon_eV": 13.76, "interband_onset_eV": null, "reflectance_percent": {"450 nm": 57, "550 nm": 63, "633 nm": 62, "650 nm": 63}, "permittivity_at_633_nm": {"ε1": -4.0, "ε2": 28}, "dip_in_reflectance": {"wavelength_nm": 410, "reflectance_percent": 53}, "interband_ε2": {"0.5 eV": 48, "0.75 eV": 53, "1 eV": 47, "1.25 eV": 33, "1.5 eV": 35, "2 eV": 28, "3 eV": 16, "5 eV": 6.7}, "plasmonic_quality_−ε1/ε2_at_633_nm": 0.14, "colour_CIELAB": {"L*": 83, "a*": -3, "b*": 3, "C*": 4}, "sunlight_absorbed_by_an_opaque_piece_percent": 38, "daylight_through_a_10_nm_film_percent": 16, "absorption_of_a_small_sphere_in_water_um2_per_um3": {"400 to 700 nm": 13, "700 to 1350 nm": 3.7}, "mean_interband_ε2_from_800_to_2500_nm": 43}, "ground_state": {"method": "r²SCAN", "program": "dft", "energy_above_hull_meV_per_atom": 28, "magnetic_order": "none"}, "notes_on_the_results": {"notes": ["The mean ε₁ first rises through zero at 0.47 eV, but with an ε₂ of 58 that is too damped to count as a plasmon. The lowest zero that is sharp, or has little loss, is the plasmon at 13.76 eV.", "Up to 8 eV, the mean ε₂ of the transitions between bands has a local peak of 54 at 0.7 eV. It is already over 1 at 0.3 eV, the lowest energy that is looked at, so no onset is given. A clear window, in which it stays under 1 just above the plasmon, is looked for only where the plasmon lies under 5 eV.", "The absorption of a small sphere of it in water has no strong, clear peak between 0.5 and 5 eV, but rises to 72 μm² per μm³ by 5 eV. The sphere's plasmon needs ε₁ near −3.5 and a small ε₂."]}, "run_times": {"this_property": ["r²SCAN single point with independent-particle optics (6 atoms, 8×8×8 k-mesh, 72 bands, k·p interpolation between the k-points): 32 s on 4 vCPUs (AMD EPYC)."]}}